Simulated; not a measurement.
{"formula": "Sr2CoZnN", "space_group": "P4/mmm", "property": "magnetic ground state among collinear orders", "method": {"name": "r²SCAN", "program": "dft", "known_error": "On metals of V to Ni other than oxides and halides in our tests, it told rightly whether a magnet has a net moment or is an antiferromagnet in 82 of 96, made strong magnets' net moments 14% too large on average, and gave moments to 13 of 22 that have no magnetic order. Its competing phases and elements may have used any of our builds. Put on one zero, their energies agreed within 0.13 meV per atom in nine of ten, but about one magnetic run in fifty ended in another state."}, "notes": ["The moments are spins alone, and a site's is that within a sphere whose radius is about 0.4 of its atom's shortest bond.", "Plain r²SCAN's moments in the antiferromagnetic metals that we tested were about right where the measured ones are large, but 1 to 2 μB too high where those are about 2 μB or less. Plain r²SCAN also gives moments, small or large, to many metals that have no magnetic order.", "r²SCAN puts the magnetic metals Cr, Fe and Co too low in energy beside many of their compounds, so this crystal's energy above the hull may be too high."], "caution": "Some of these results are doubtful; see the notes after them.", "structure": {"cell": {"a": 5.444, "c": 3.571}, "sites": [["Sr", "2e", 0, 0.5, 0.5], ["Co", "1a", 0, 0, 0], ["Zn", "1c", 0.5, 0.5, 0], ["N", "1b", 0, 0, 0.5]], "relaxed_in": "r²SCAN", "starting_structure": "a calculated one from the Alexandria database"}, "values": {"magnetic_order": "antiferromagnetic", "kind_of_order_is_decided_in_this_method": true, "net_moment_μB_per_formula_unit": 0.0, "site_moments_μB": {"Co": [1.33, -1.33], "Zn": [0.14, -0.14]}, "list_of_orders": [{"order": "the ground state's order (spins opposed in all of the Co–Co pairs at 3.53 Å and none at 5.40 Å)", "energy_meV_per_magnetic_atom": -143}, {"order": "spins opposed in all of the Co–Co pairs at 3.53 Å and 1/4 at 5.40 Å", "energy_meV_per_magnetic_atom": -133}, {"order": "spins opposed in all of the Co–Co pairs at 3.53 Å and all at 5.40 Å", "energy_meV_per_magnetic_atom": -119}, {"order": "spins opposed in all of the Co–Co pairs at 3.53 Å and half at 5.40 Å", "energy_meV_per_magnetic_atom": -118}, {"order": "no moments", "energy_meV_per_magnetic_atom": 0}]}, "ground_state": {"method": "r²SCAN", "program": "dft", "energy_above_hull_meV_per_atom": 89}, "notes_on_the_results": {"notes": ["By their coarse meshes of k-points, the list's energies can be several meV off.", "Spins are opposed in all of the Co–Co pairs at 3.57 Å. The spins form alternating (001) layers, 3.6 Å apart. The pairs that N bridges at over 140° are Co–N–Co at 3.57 Å (180°), all opposed.", "This is the lowest state found from ten collinear starts. The list's distances and energies, per Co, are from rougher runs with fewer k-points, on the structure relaxed from parallel spins. With the two compared states relaxed and with the full k-points, this state lies 161 meV per Co below the state without moments. The list leaves out further states, from −17.0 up."]}}